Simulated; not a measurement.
{"material": "amorphous Si₁O₀.₈N₀.₈ on monolayer WSe₂", "family": "amorphous insulators on monolayer channels", "design": {"channel": "WSe2", "host": "Si", "guest": null, "share": 0.2, "nitrogen": 0.5}, "what": "one periodic stack of amorphous Si₁O₀.₈N₀.₈ and monolayer WSe₂, with two interfaces", "formula": "W12H8N48O48Se24Si58", "method": "A stack is periodic, with one perfect trigonal prismatic sheet of 12 formula units between the two faces of a film of the insulator. The film was melted and quenched alone by the learned potential PET-MAD, with every mass set to 25 u, and four hydrogens on each face, which extra anions balance (two H₂O in an oxide). Restraints kept it within 21 Å, the anions apart, and each hydrogen on an anion near its face. That potential, with D3's dispersion, laid the sheet on the film and set the stack's height. Then r²SCAN+rVV10 relaxed its atoms for up to about eight steps at Γ, and r²SCAN at one other k-point lined up the sheet and the film's middle by the potentials at their atoms. The insulator's edges are medians over 5 cells of the glass alone, which PET-MAD quenched and r²SCAN relaxed. They are from PBE0 with 1/ε∞ of exact exchange, in one snapshot of PET-MAD's zero-point and 300 K vibrations. The sheet is cut from the 2H crystal, as r²SCAN+rVV10 relaxes that. Its edges are the free sheet's in HSE06, each moved as spin–orbit coupling moves r²SCAN's. The code is our DFT code, but for the crystal, the spin–orbit shifts and the glass's ε∞, which are VASP's.", "check_against_measurements": {"summary": "This method failed its check, against 20 barriers for holes by photoemission on MoS₂ and WS₂ of one or more layers. A change of insulator was 1.31 eV off (root mean square), where 0.5 was allowed and predicting no change gives 1.28. The values were 1.0 eV off, and the worst, one each of TiO₂ and ZnO, 2.5 eV. Three changes of channel on silica were 0.95 eV off, against 0.57. Six conduction edges by internal photoemission were from 0.4 eV too low to 1.4 eV too high. These figures are from before hydrogen was tethered to the anions in the melt. The channel's gap, which the barrier for electrons subtracts, is unchecked, as are the density, the permittivity and the bonds.", "properties": {}}, "caveats": ["The barriers rest on the dipoles of the film's faces, which the potential and the assumed amount of hydrogen set, and the standard errors leave that out. The potential feels no long-range field, and nothing keeps a film unpolarised. So a stack's barriers are for the film's middle, between faces whose own can differ by 2 eV. An insulator that is grown on a sheet may meet it quite differently, and its screening of the sheet's gap isn't included.", "A stack has a gap if r²SCAN gives it over 0.3 eV at its one k-point. The others are averaged in, and the mean is unsound if they are the majority.", "By our own rule, a cell is partly crystallised if its cations' strongest Bragg peak is over half a perfect crystal's. Glassy ones have 0.15 to 0.4 of it, and some lie between.", "The hybrid's gaps of these glasses can miss those of real films by about 2 eV either way. Silica's is 9.9 eV against a measured 8.9 (Afanas'ev and Stesmans, 2000).", "The quick quench leaves defects in some films, such as molecules of water, or silicon with under four anions."], "against_photoemission": "This very pair wasn't compared. In the check's SiO₂ on multilayer WSe₂, the insulator's conduction edge over the channel's valence edge is 0.41 eV below one group's measured value. Nitrogen moves the valence edge, and this design may miss by another amount.", "this_stack": {"electron_barrier_ev": 1.962, "hole_barrier_ev": 2.703, "r2scan_gap_at_one_k_point_ev": 2.277}, "mean_of_all_stacks": {"electron_barrier_ev": 1.85, "hole_barrier_ev": 2.815, "percent_with_a_gap": 50.0}, "partly_crystallised": false, "strongest_bragg_peak_of_the_cations": 0.166, "closest_pair_across_without_hydrogen": {"atoms": "Se–O", "angstrom": 2.98}, "hydrogens_on_no_anion": 0, "oxygens_with_two_or_more_hydrogens": 0, "silicons_with_under_four_anions": 4, "quench_ps": 13.8, "structure_from_learned_potential": {"lattice_angstrom": [[11.424, 0.0, 0.0], [-5.712, 9.894, 0.0], [0.0, 0.0, 26.655]], "sites_fractional": [["W", 0.134, 0.6205, 0.0696], ["Se", 0.8024, 0.2887, 0.0064], ["Se", 0.8016, 0.2882, 0.1307], ["W", 0.3013, 0.9545, 0.0693], ["Se", 0.9689, 0.6219, 0.0066], ["Se", 0.9677, 0.6217, 0.1317], ["W", 0.1348, 0.1218, 0.0689], ["Se", 0.8019, 0.7873, 0.0059], ["Se", 0.8004, 0.7877, 0.1307], ["W", 0.3017, 0.4544, 0.0686], ["Se", 0.9692, 0.1223, 0.006], ["Se", 0.9673, 0.1206, 0.131], ["W", 0.4677, 0.7861, 0.0679], ["Se", 0.1349, 0.4552, 0.0066], ["Se", 0.1352, 0.4538, 0.1314], ["W", 0.4677, 0.2879, 0.0687], ["Se", 0.1352, 0.955, 0.0069], ["Se", 0.1345, 0.955, 0.1315], ["W", 0.6343, 0.6212, 0.0682], ["Se", 0.3014, 0.2877, 0.0062], ["Se", 0.3018, 0.2884, 0.1313], ["W", 0.8026, 0.9545, 0.0679], ["Se", 0.4678, 0.62, 0.0055], ["Se", 0.4683, 0.6212, 0.1308], ["W", 0.6354, 0.1216, 0.0683], ["Se", 0.2986, 0.786, 0.0076], ["Se", 0.3034, 0.788, 0.1309], ["W", 0.8023, 0.4555, 0.0688], ["Se", 0.4674, 0.1202, 0.0067], ["Se", 0.4692, 0.1218, 0.131], ["W", 0.9679, 0.7881, 0.069], ["Se", 0.6351, 0.4542, 0.0063], ["Se", 0.6347, 0.4551, 0.1308], ["W", 0.9685, 0.2879, 0.0688], ["Se", 0.635, 0.9546, 0.0058], ["Se", 0.635, 0.9526, 0.1292], ["O", 0.5039, 0.2796, 0.6201], ["O", 0.1862, 0.6391, 0.5826], ["Si", 0.7461, 0.1942, 0.6197], ["O", 0.6245, 0.7651, 0.2477], ["N", 0.3259, 0.6163, 0.5227], ["O", 0.8601, 0.043, 0.7149], ["Si", 0.9341, 0.0305, 0.4043], ["Si", 0.5291, 0.0457, 0.524], ["Si", 0.8404, 0.7677, 0.367], ["O", 0.3443, 0.463, 0.2656], ["O", 0.1947, 0.7361, 0.8543], ["O", 0.441, 0.1237, 0.536], ["O", 0.2503, 0.3414, 0.7753], ["Si", 0.2735, 0.5404, 0.5804], ["N", 0.1073, 0.3846, 0.478], ["N", 0.0277, 0.1456, 0.5461], ["O", 0.5765, 0.3949, 0.3182], ["O", 0.3626, 0.6352, 0.8796], ["O", 0.2565, 0.8978, 0.3326], ["Si", 0.2486, 0.7591, 0.2914], ["O", 0.8914, 0.0594, 0.8191], ["N", 0.583, 0.0335, 0.4689], ["N", 0.1485, 0.9628, 0.679], ["O", 0.6389, 0.7051, 0.4638], ["Si", 0.8238, 0.955, 0.7649], ["N", 0.9604, 0.5003, 0.8314], ["N", 0.9025, 0.2703, 0.6574], ["Si", 0.3503, 0.7661, 0.8646], ["Si", 0.2017, 0.2942, 0.8344], ["Si", 0.0934, 0.6556, 0.4566], ["Si", 0.5282, 0.9838, 0.6204], ["N", 0.9158, 0.9042, 0.2471], ["N", 0.4248, 0.7203, 0.7143], ["Si", 0.5498, 0.7891, 0.2966], ["Si", 0.2114, 0.1304, 0.6629], ["N", 0.9954, 0.8323, 0.3365], ["N", 0.6151, 0.6297, 0.8654], ["N", 0.1216, 0.6525, 0.3317], ["O", 0.413, 0.8857, 0.546], ["Si", 0.096, 0.7767, 0.3571], ["O", 0.7503, 0.3291, 0.5994], ["O", 0.5775, 0.2626, 0.716], ["Si", 0.1231, 0.5303, 0.3721], ["N", 0.2508, 0.1489, 0.5981], ["O", 0.1757, 0.0599, 0.2938], ["Si", 0.7367, 0.0593, 0.4654], ["Si", 0.9262, 0.1357, 0.6639], ["N", 0.7948, 0.9492, 0.5071], ["Si", 0.5051, 0.7165, 0.6587], ["N", 0.9513, 0.0536, 0.3396], ["O", 0.0465, 0.132, 0.4439], ["O", 0.216, 0.3815, 0.5786], ["O", 0.7672, 0.6034, 0.3689], ["O", 0.0645, 0.2915, 0.8547], ["O", 0.7063, 0.3225, 0.8076], ["Si", 0.9701, 0.4276, 0.6835], ["O", 0.0752, 0.752, 0.4162], ["N", 0.2129, 0.75, 0.673], ["Si", 0.2894, 0.7424, 0.534], ["N", 0.4597, 0.5896, 0.7922], ["O", 0.1996, 0.7979, 0.2403], ["Si", 0.4718, 0.9865, 0.7884], ["Si", 0.4472, 0.5615, 0.86], ["N", 0.6912, 0.4854, 0.6621], ["O", 0.6244, 0.0735, 0.7642], ["Si", 0.2685, 0.5158, 0.4678], ["Si", 0.1511, 0.2187, 0.5895], ["O", 0.8307, 0.051, 0.6146], ["O", 0.4159, 0.8778, 0.9082], ["O", 0.6372, 0.7051, 0.6687], ["O", 0.334, 0.398, 0.8668], ["Si", 0.0197, 0.2142, 0.4897], ["Si", 0.6512, 0.2146, 0.853], ["Si", 0.8806, 0.9981, 0.5643], ["Si", 0.7689, 0.7755, 0.2653], ["Si", 0.9081, 0.2105, 0.8342], ["N", 0.8872, 0.751, 0.6897], ["N", 0.3891, 0.4753, 0.4543], ["N", 0.3729, 0.7253, 0.2839], ["Si", 0.7959, 0.4795, 0.6181], ["N", 0.6355, 0.0817, 0.5742], ["Si", 0.544, 0.2514, 0.3451], ["Si", 0.2836, 0.9264, 0.6813], ["Si", 0.4949, 0.7533, 0.7711], ["N", 0.8689, 0.2184, 0.482], ["O", 0.6215, 0.2765, 0.9027], ["Si", 0.8262, 0.3375, 0.3492], ["Si", 0.9992, 0.8566, 0.6452], ["N", 0.8345, 0.455, 0.3068], ["N", 0.96, 0.5307, 0.6401], ["Si", 0.7947, 0.0558, 0.343], ["Si", 0.3957, 0.1398, 0.5924], ["O", 0.7751, 0.1802, 0.8665], ["O", 0.6488, 0.0991, 0.2256], ["N", 0.7903, 0.043, 0.4064], ["Si", 0.7984, 0.8185, 0.4755], ["O", 0.0376, 0.7429, 0.7798], ["O", 0.18, 0.7572, 0.5012], ["O", 0.3448, 0.2273, 0.6941], ["O", 0.2157, 0.4839, 0.3415], ["N", 0.0529, 0.7821, 0.5996], ["Si", 0.8117, 0.5612, 0.5007], ["Si", 0.0607, 0.6554, 0.8214], ["Si", 0.6509, 0.1002, 0.2862], ["O", 0.1325, 0.4959, 0.701], ["O", 0.5385, 0.143, 0.3009], ["Si", 0.0068, 0.9985, 0.8318], ["Si", 0.3955, 0.4516, 0.7525], ["N", 0.3481, 0.5943, 0.6369], ["O", 0.1547, 0.1333, 0.8351], ["Si", 0.2692, 0.6378, 0.685], ["N", 0.7456, 0.6343, 0.7639], ["Si", 0.9551, 0.3789, 0.4569], ["O", 0.5329, 0.8448, 0.6258], ["N", 0.6372, 0.9549, 0.3128], ["N", 0.0878, 0.1737, 0.6522], ["N", 0.5083, 0.4671, 0.7128], ["Si", 0.5228, 0.3408, 0.6781], ["N", 0.3962, 0.9908, 0.7324], ["O", 0.7496, 0.7957, 0.327], ["N", 0.8033, 0.1987, 0.3166], ["O", 0.8857, 0.4453, 0.7298], ["N", 0.9342, 0.52, 0.4758], ["Si", 0.9121, 0.7459, 0.5635], ["Si", 0.5649, 0.1175, 0.7144], ["O", 0.6811, 0.2934, 0.3783], ["N", 0.6369, 0.0909, 0.6656], ["N", 0.4297, 0.8275, 0.8084], ["Si", 0.5488, 0.5444, 0.4641], ["Si", 0.9137, 0.7577, 0.7526], ["N", 0.384, 0.0023, 0.6291], ["N", 0.8802, 0.7397, 0.5006], ["Si", 0.6507, 0.6683, 0.8043], ["Si", 0.8615, 0.3944, 0.7868], ["Si", 0.0962, 0.6764, 0.6249], ["O", 0.498, 0.6533, 0.3343], ["O", 0.653, 0.4877, 0.4758], ["N", 0.8094, 0.5701, 0.5656], ["N", 0.8751, 0.8637, 0.4184], ["N", 0.9765, 0.9075, 0.8841], ["Si", 0.2884, 0.0605, 0.3292], ["Si", 0.0049, 0.9688, 0.299], ["Si", 0.3497, 0.567, 0.3078], ["N", 0.6672, 0.8239, 0.7782], ["O", 0.9034, 0.2753, 0.782], ["Si", 0.7307, 0.5209, 0.3139], ["N", 0.9416, 0.9069, 0.7791], ["N", 0.9051, 0.8765, 0.5944], ["N", 0.1999, 0.6034, 0.4288], ["O", 0.5011, 0.0811, 0.8397], ["O", 0.7475, 0.62, 0.267], ["N", 0.3869, 0.1724, 0.3678], ["Si", 0.7013, 0.6151, 0.696], ["N", 0.9635, 0.4013, 0.3896], ["H", 0.4256, 0.4578, 0.2621], ["H", 0.6985, 0.0617, 0.2095], ["H", 0.1251, 0.8157, 0.241], ["H", 0.9114, 0.4987, 0.2822], ["H", 0.0289, 0.9445, 0.9164], ["H", 0.4427, 0.9687, 0.8972], ["H", 0.6529, 0.372, 0.9024], ["H", 0.8859, 0.8231, 0.8901]]}, "structure_after_r2scan": {"lattice_angstrom": [[11.424, 0.0, 0.0], [-5.712, 9.894, 0.0], [0.0, 0.0, 26.655]], "sites_fractional": [["W", 0.1219, 0.5811, 0.0691], ["Se", 0.7899, 0.2497, 0.0056], ["Se", 0.7904, 0.2497, 0.1304], ["W", 0.2899, 0.9149, 0.0687], ["Se", 0.9565, 0.5826, 0.006], ["Se", 0.9555, 0.582, 0.1318], ["W", 0.1224, 0.0826, 0.0687], ["Se", 0.7899, 0.7486, 0.0057], ["Se", 0.7889, 0.7491, 0.1313], ["W", 0.2895, 0.4153, 0.0684], ["Se", 0.9567, 0.0826, 0.0054], ["Se", 0.9558, 0.0825, 0.1313], ["W", 0.4555, 0.7474, 0.068], ["Se", 0.1231, 0.4161, 0.0057], ["Se", 0.1225, 0.4142, 0.1314], ["W", 0.4555, 0.2481, 0.0686], ["Se", 0.1229, 0.9152, 0.0065], ["Se", 0.123, 0.9159, 0.1313], ["W", 0.6227, 0.5828, 0.0685], ["Se", 0.2891, 0.2484, 0.0058], ["Se", 0.2894, 0.2488, 0.1314], ["W", 0.7907, 0.9158, 0.0682], ["Se", 0.4559, 0.5812, 0.0053], ["Se", 0.4558, 0.5819, 0.1312], ["W", 0.6228, 0.0828, 0.068], ["Se", 0.2866, 0.7459, 0.0066], ["Se", 0.2905, 0.748, 0.1312], ["W", 0.7899, 0.4162, 0.0685], ["Se", 0.4552, 0.0818, 0.0059], ["Se", 0.4564, 0.0819, 0.1313], ["W", 0.9556, 0.7484, 0.069], ["Se", 0.6225, 0.4164, 0.0065], ["Se", 0.6225, 0.4155, 0.1312], ["W", 0.9565, 0.2488, 0.0681], ["Se", 0.6232, 0.9153, 0.0055], ["Se", 0.6229, 0.9147, 0.1298], ["O", 0.5055, 0.287, 0.6207], ["O", 0.1891, 0.648, 0.5832], ["Si", 0.7471, 0.2041, 0.6201], ["O", 0.6287, 0.7734, 0.2474], ["N", 0.3282, 0.6251, 0.5228], ["O", 0.8624, 0.0535, 0.7155], ["Si", 0.9391, 0.0403, 0.4043], ["Si", 0.5318, 0.0539, 0.5243], ["Si", 0.8462, 0.7776, 0.3664], ["O", 0.3388, 0.4721, 0.2633], ["O", 0.1964, 0.7445, 0.8549], ["O", 0.4445, 0.1327, 0.5363], ["O", 0.2522, 0.3519, 0.776], ["Si", 0.2778, 0.55, 0.5805], ["N", 0.1107, 0.3941, 0.4781], ["N", 0.0296, 0.1554, 0.5465], ["O", 0.5833, 0.4052, 0.3178], ["O", 0.3655, 0.6446, 0.8807], ["O", 0.2608, 0.9088, 0.3319], ["Si", 0.2546, 0.7698, 0.2912], ["O", 0.8933, 0.0686, 0.8197], ["N", 0.5861, 0.0431, 0.4691], ["N", 0.1509, 0.9725, 0.6791], ["O", 0.6432, 0.7138, 0.4634], ["Si", 0.8249, 0.9647, 0.7654], ["N", 0.9632, 0.5084, 0.8306], ["N", 0.9039, 0.2787, 0.6572], ["Si", 0.3517, 0.775, 0.8661], ["Si", 0.2041, 0.3035, 0.8351], ["Si", 0.0969, 0.6653, 0.456], ["Si", 0.53, 0.993, 0.6212], ["N", 0.9205, 0.9132, 0.2468], ["N", 0.4255, 0.7267, 0.7153], ["Si", 0.5557, 0.7968, 0.2973], ["Si", 0.2137, 0.1399, 0.6634], ["N", 0.0018, 0.8447, 0.3364], ["N", 0.618, 0.6398, 0.8661], ["N", 0.128, 0.6635, 0.3316], ["O", 0.4152, 0.8942, 0.5463], ["Si", 0.1005, 0.7865, 0.3564], ["O", 0.7524, 0.3386, 0.5992], ["O", 0.5796, 0.2721, 0.717], ["Si", 0.1278, 0.5401, 0.3717], ["N", 0.2531, 0.1582, 0.5985], ["O", 0.1806, 0.0719, 0.2936], ["Si", 0.74, 0.069, 0.465], ["Si", 0.9276, 0.1439, 0.6639], ["N", 0.7976, 0.9583, 0.5069], ["Si", 0.5066, 0.7251, 0.6597], ["N", 0.9547, 0.0618, 0.3397], ["O", 0.0498, 0.1411, 0.4446], ["O", 0.2198, 0.3909, 0.5788], ["O", 0.7761, 0.6136, 0.3679], ["O", 0.0666, 0.301, 0.8548], ["O", 0.7074, 0.3304, 0.8087], ["Si", 0.971, 0.4358, 0.6837], ["O", 0.0798, 0.7622, 0.4156], ["N", 0.2143, 0.7585, 0.6738], ["Si", 0.2915, 0.7509, 0.5338], ["N", 0.4618, 0.5993, 0.793], ["O", 0.2094, 0.8084, 0.2393], ["Si", 0.4719, 0.994, 0.789], ["Si", 0.4502, 0.571, 0.8613], ["N", 0.6918, 0.4945, 0.6616], ["O", 0.625, 0.0801, 0.7649], ["Si", 0.2717, 0.5258, 0.4673], ["Si", 0.1534, 0.2279, 0.5898], ["O", 0.8334, 0.0584, 0.6149], ["O", 0.4141, 0.8846, 0.9104], ["O", 0.6393, 0.7144, 0.669], ["O", 0.337, 0.4071, 0.8672], ["Si", 0.0229, 0.2243, 0.4898], ["Si", 0.6506, 0.2207, 0.8536], ["Si", 0.8828, 0.0068, 0.5642], ["Si", 0.7734, 0.7842, 0.2646], ["Si", 0.9099, 0.2199, 0.8348], ["N", 0.8896, 0.7604, 0.6898], ["N", 0.3922, 0.4857, 0.4539], ["N", 0.3796, 0.7368, 0.2848], ["Si", 0.7983, 0.4892, 0.6181], ["N", 0.6375, 0.0901, 0.5749], ["Si", 0.5507, 0.2612, 0.3437], ["Si", 0.2852, 0.9354, 0.6815], ["Si", 0.4966, 0.7629, 0.7721], ["N", 0.872, 0.2281, 0.4818], ["O", 0.6127, 0.2733, 0.9037], ["Si", 0.8317, 0.3465, 0.3477], ["Si", 0.0015, 0.8655, 0.6452], ["N", 0.8408, 0.4647, 0.3055], ["N", 0.9617, 0.5395, 0.6405], ["Si", 0.7999, 0.0657, 0.3429], ["Si", 0.3975, 0.1479, 0.5925], ["O", 0.7764, 0.1886, 0.8667], ["O", 0.6445, 0.0887, 0.225], ["N", 0.7952, 0.0532, 0.4064], ["Si", 0.8022, 0.8281, 0.4749], ["O", 0.0384, 0.7525, 0.7808], ["O", 0.1815, 0.7652, 0.5015], ["O", 0.3467, 0.2377, 0.6945], ["O", 0.2209, 0.4934, 0.3415], ["N", 0.0558, 0.7909, 0.5999], ["Si", 0.8153, 0.5707, 0.5003], ["Si", 0.0624, 0.6646, 0.8221], ["Si", 0.6549, 0.1056, 0.2854], ["O", 0.1336, 0.5043, 0.7014], ["O", 0.5487, 0.1569, 0.2986], ["Si", 0.0085, 0.0075, 0.8321], ["Si", 0.3983, 0.4611, 0.7534], ["N", 0.3503, 0.6038, 0.6372], ["O", 0.157, 0.1424, 0.8356], ["Si", 0.2705, 0.6461, 0.6856], ["N", 0.7476, 0.6453, 0.764], ["Si", 0.9588, 0.3884, 0.4562], ["O", 0.5354, 0.8546, 0.6273], ["N", 0.6423, 0.9625, 0.3138], ["N", 0.0895, 0.1822, 0.6524], ["N", 0.5116, 0.4764, 0.7136], ["Si", 0.5249, 0.3494, 0.6786], ["N", 0.3977, 0.9993, 0.7326], ["O", 0.7532, 0.803, 0.3267], ["N", 0.8081, 0.2068, 0.3153], ["O", 0.8838, 0.4503, 0.7296], ["N", 0.9375, 0.5299, 0.4752], ["Si", 0.9169, 0.7559, 0.563], ["Si", 0.567, 0.1269, 0.7154], ["O", 0.6879, 0.3029, 0.3774], ["N", 0.6383, 0.1016, 0.6661], ["N", 0.43, 0.8356, 0.8094], ["Si", 0.5522, 0.5531, 0.4631], ["Si", 0.9155, 0.7674, 0.7528], ["N", 0.3848, 0.0101, 0.629], ["N", 0.8832, 0.7487, 0.5004], ["Si", 0.6536, 0.6785, 0.8053], ["Si", 0.8616, 0.4015, 0.787], ["Si", 0.0982, 0.6847, 0.6253], ["O", 0.5017, 0.6576, 0.3333], ["O", 0.657, 0.4976, 0.476], ["N", 0.815, 0.5801, 0.5653], ["N", 0.8791, 0.8732, 0.4181], ["N", 0.9788, 0.9151, 0.8838], ["Si", 0.2921, 0.0712, 0.3293], ["Si", 0.0106, 0.9797, 0.2983], ["Si", 0.3528, 0.5765, 0.3068], ["N", 0.6688, 0.8338, 0.7788], ["O", 0.9039, 0.2823, 0.7821], ["Si", 0.7369, 0.5306, 0.3128], ["N", 0.9427, 0.9167, 0.7791], ["N", 0.9096, 0.8862, 0.5936], ["N", 0.203, 0.6126, 0.4289], ["O", 0.5001, 0.0889, 0.8396], ["O", 0.7534, 0.6297, 0.266], ["N", 0.3953, 0.1813, 0.3673], ["Si", 0.7022, 0.6234, 0.6966], ["N", 0.9681, 0.4107, 0.389], ["H", 0.4205, 0.4908, 0.2462], ["H", 0.6779, 0.033, 0.2111], ["H", 0.1377, 0.8301, 0.2375], ["H", 0.9084, 0.4981, 0.2772], ["H", 0.0341, 0.9524, 0.9155], ["H", 0.4331, 0.9746, 0.9018], ["H", 0.6713, 0.3646, 0.9149], ["H", 0.8874, 0.8326, 0.8911]]}, "definitions": "The barrier for holes is the channel's valence edge less the insulator's, and that for electrons is the insulator's conduction edge less the channel's. By our own rule, the glass's valence edge passes over one filled level for every 20 anions, which in oxides usually puts it 0.2 to 0.7 eV under the highest, and with nitrogen can put it further. Its conduction edge passes over up to as many empty levels that are spread over fewer than ten atoms.", "run_times": ["r²SCAN and HSE06 on the channel in our DFT code, 2 runs (3 to 12 atoms): 24 to 45 s each on 16 vCPUs (AMD EPYC, Intel Xeon).", "melt, quench and vibrations of the glass with PET-MAD, 6 runs (125 atoms): 1,807 to 3,124 s each on 4 vCPUs (AMD EPYC).", "r²SCAN relaxation of the glass in our DFT code, 5 runs (125 atoms): 89 to 434 s each on 16 vCPUs (AMD EPYC).", "levels of the glass in our DFT code, once with HSE06 and twice with dielectric-dependent PBE0, 5 runs (125 atoms): 281 to 481 s each on 16 vCPUs (AMD EPYC, Intel Xeon).", "r²SCAN relaxation of the glass in our DFT code, with no result: 279 s on 16 vCPUs (AMD EPYC).", "melt and quench of the film with PET-MAD, 16 runs (162 atoms): 1,185 to 2,936 s each on 4 vCPUs (AMD EPYC, Intel Xeon).", "relaxation of the sheet on the film with PET-MAD and D3, 16 runs (198 atoms): 242 to 964 s each on 4 vCPUs (AMD EPYC, Intel Xeon).", "r²SCAN+rVV10 relaxation of the stack in our DFT code, 16 runs (198 atoms): 96 to 207 s each on 16 vCPUs (AMD EPYC, Intel Xeon)."]}